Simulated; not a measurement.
{"series": "XPS lines: the vacancy at site 189 in a stack of amorphous HfO₂ on amorphous SiO₂, and in stacks of the same bonding, by the share of Zr among Hf and Zr", "what_changes": "the share of Zr among Hf and Zr. The atom with the hole differs too, as each member says", "about": "These values are gathered from the members' own records, and the series may have further members that aren't given here. A pair of members is compared in the methods that have both. The methods disagree on it if two put it in opposite orders, each by more than any stated margin, and it's otherwise too close to tell if one is within that margin. Signs are counted likewise. A percentage is null where the mean size is within the margin. Agreement between methods doesn't show that they're right.", "quantities": [{"quantity": "the change that the defect makes in an atom's O 1s binding energy, in eV, with the defect in charge 0", "methods_and_checks": [{"for": ["0%: a vacancy of O (built at O189), 5.5 Å into the amorphous HfO₂ from interface 1: O218, 3.7 Å from the defect's centre, with bonds to three Hf", "0%: a vacancy of O (built at O189), 5.5 Å into the amorphous HfO₂ from interface 1: O219, 2.4 Å from the defect's centre, with bonds to three Hf"], "about": "XPS binding energies by ΔSCF in VASP 6.6.1, with plane waves to 420 eV and PAW potentials, in the screened hybrid HSE06, the meta-GGA r²SCAN and the GGA PBEsol, each self-consistent. A binding energy is the total energy with one core electron taken from one atom, less the ground state's, with the atoms held. The valence electrons relax about the hole. The hole is spherical and has no spin, and the other core electrons are frozen, so there are no multiplets, spin–orbit splittings, satellites or widths. The structures were relaxed beforehand in our DFT code's HSE06. The runs have the one k-point (¼, ¼, ¼). The electron leaves the cell, and the hole's periodic images are removed by this study's own solution of Komsa and Pasquarello's model, with the layers' calculated optical permittivities. That leaves a lone hole at its nearest interface, with the thick layer on each side going on for ever, and with any layer of under 8.5 Å between them as it is. No layer has free carriers. The defect has the lowest form that a search found near its site, from starts that were built by rule or proposed by learned potentials. It's named as it was built, and its bonds show what it became. Only a few of the added and near atoms have a hole. Most near ones were picked for a bond to an added atom or for the largest change of their potential in our DFT code, so they aren't typical. Each charge has the spin that a search for lower electronic states found in our DFT code, and keeps it with the hole. Of the charges that stayed at the defect, those given are up to three that HSE06 has lowest as the Fermi level crosses the gap of amorphous HfO₂, with the one at its top, and the neutral one of a bare O vacancy. None under −4 was tried, and those over +4 only for some impurities and added protons. The defect's own images are removed by that model too, with static permittivities, and its cell is lined up with the clean stack at the far atoms. Each binding energy is calculated as a difference from the same line in a gas, and put on an absolute scale by the measured O 1s at 539.9 eV in H₂O (as given in Huang, J. Chem. Theory Comput., 20, 7990, 2024). A shift uses no measured value. The valence edge of amorphous HfO₂ is its bulk's, at the layer's middle in the clean stack, in each functional's own bands, and a crystal's includes spin–orbit coupling. Its distance from this cell's last filled level is our DFT code's, with r²SCAN's for PBEsol. A measurement from the Fermi level is higher by that level's height over the edge. Against measurements, this study's HSE06 values (r²SCAN's at metals) were off on average by 0.32 eV (28.4%) in 55 shifts of atoms at interfaces or defects (with the right sign in 50 of the 51 of 0.3 eV or more), 0.33 eV (12.1%) in 16 shifts between layers (with the right sign in 16 of the 16 of 0.3 eV or more) and 0.42 eV (42% of a typical shift of 1 eV) in 38 lines counted from another element's or from a metal's Fermi level. Our marks are 25% with nine right signs in ten for each of the first two groups, and 0.5 eV for the third. By those, the first misses. Without GeO₂'s values, whose miss led us to change Ge's PAW file, the first group was 0.29 eV (26.6%) off, and the first misses. 49 more measured values have no calculated one. A measured peak's assignment to a bonding is itself often inferred, and some were measured on another shell, as Ga's and Ge's 3d. Of the shifts in the first two groups, O's 12 were 0.50 eV (32.1%) off. As a test of the frozen core, HSE06's shifts between gas molecules were set against all-electron ΔSCF in PySCF: O 1s was, on average over 15 shifts, 0.02 eV (1%) off. Each value is one atom's, in one small model, and atoms of one bonding differ by a few tenths of an eV in a glass. The core is frozen but for the hole."}, {"for": ["50%: a vacancy of O (built at O189), 5.6 Å into the amorphous Hf₀.₅Zr₀.₅O₂ from interface 1: O219, 2.3 Å from the defect's centre, with bonds to three Zr", "50%: a vacancy of O (built at O189), 5.6 Å into the amorphous Hf₀.₅Zr₀.₅O₂ from interface 1: O80, 5.1 Å from the defect's centre, with bonds to two Hf and one Zr"], "about": "XPS binding energies by ΔSCF in VASP 6.6.1, with plane waves to 420 eV and PAW potentials, in the screened hybrid HSE06, the meta-GGA r²SCAN and the GGA PBEsol, each self-consistent. A binding energy is the total energy with one core electron taken from one atom, less the ground state's, with the atoms held. The valence electrons relax about the hole. The hole is spherical and has no spin, and the other core electrons are frozen, so there are no multiplets, spin–orbit splittings, satellites or widths. The structures were relaxed beforehand in our DFT code's HSE06. The runs have the one k-point (¼, ¼, ¼). The electron leaves the cell, and the hole's periodic images are removed by this study's own solution of Komsa and Pasquarello's model, with the layers' calculated optical permittivities. That leaves a lone hole at its nearest interface, with the thick layer on each side going on for ever, and with any layer of under 8.5 Å between them as it is. No layer has free carriers. The defect has the lowest form that a search found near its site, from starts that were built by rule or proposed by learned potentials. It's named as it was built, and its bonds show what it became. Only a few of the added and near atoms have a hole. Most near ones were picked for a bond to an added atom or for the largest change of their potential in our DFT code, so they aren't typical. Each charge has the spin that a search for lower electronic states found in our DFT code, and keeps it with the hole. Of the charges that stayed at the defect, those given are up to three that HSE06 has lowest as the Fermi level crosses the gap of amorphous Hf₀.₅Zr₀.₅O₂, with the one at its top, and the neutral one of a bare O vacancy. None under −4 was tried, and those over +4 only for some impurities and added protons. The defect's own images are removed by that model too, with static permittivities, and its cell is lined up with the clean stack at the far atoms. Each binding energy is calculated as a difference from the same line in a gas, and put on an absolute scale by the measured O 1s at 539.9 eV in H₂O (as given in Huang, J. Chem. Theory Comput., 20, 7990, 2024). A shift uses no measured value. The valence edge of amorphous Hf₀.₅Zr₀.₅O₂ is its bulk's, at the layer's middle in the clean stack, in each functional's own bands, and a crystal's includes spin–orbit coupling. Its distance from this cell's last filled level is our DFT code's, with r²SCAN's for PBEsol. A measurement from the Fermi level is higher by that level's height over the edge. Against measurements, this study's HSE06 values (r²SCAN's at metals) were off on average by 0.32 eV (28.4%) in 55 shifts of atoms at interfaces or defects (with the right sign in 50 of the 51 of 0.3 eV or more), 0.33 eV (12.1%) in 16 shifts between layers (with the right sign in 16 of the 16 of 0.3 eV or more) and 0.42 eV (42% of a typical shift of 1 eV) in 38 lines counted from another element's or from a metal's Fermi level. Our marks are 25% with nine right signs in ten for each of the first two groups, and 0.5 eV for the third. By those, the first misses. Without GeO₂'s values, whose miss led us to change Ge's PAW file, the first group was 0.29 eV (26.6%) off, and the first misses. 49 more measured values have no calculated one. A measured peak's assignment to a bonding is itself often inferred, and some were measured on another shell, as Ga's and Ge's 3d. Of the shifts in the first two groups, O's 12 were 0.50 eV (32.1%) off. As a test of the frozen core, HSE06's shifts between gas molecules were set against all-electron ΔSCF in PySCF: O 1s was, on average over 15 shifts, 0.02 eV (1%) off. Each value is one atom's, in one small model, and atoms of one bonding differ by a few tenths of an eV in a glass. The core is frozen but for the hole."}], "members": [{"member": "0%: a vacancy of O (built at O189), 5.5 Å into the amorphous HfO₂ from interface 1: O218, 3.7 Å from the defect's centre, with bonds to three Hf", "HSE06": -0.05, "r²SCAN": -0.04, "PBEsol": -0.02}, {"member": "0%: a vacancy of O (built at O189), 5.5 Å into the amorphous HfO₂ from interface 1: O219, 2.4 Å from the defect's centre, with bonds to three Hf", "r²SCAN": 0.12, "PBEsol": 0.13}, {"member": "50%: a vacancy of O (built at O189), 5.6 Å into the amorphous Hf₀.₅Zr₀.₅O₂ from interface 1: O219, 2.3 Å from the defect's centre, with bonds to three Zr", "note": "With the defect in charge 0, 5 bonds beyond the defect's own atoms have formed or broken, so the changes include a rearrangement of the stack.", "HSE06": -0.01, "r²SCAN": 0.01, "PBEsol": 0.02}, {"member": "50%: a vacancy of O (built at O189), 5.6 Å into the amorphous Hf₀.₅Zr₀.₅O₂ from interface 1: O80, 5.1 Å from the defect's centre, with bonds to two Hf and one Zr", "note": "With the defect in charge 0, 5 bonds beyond the defect's own atoms have formed or broken, so the changes include a rearrangement of the stack.", "r²SCAN": 0.1, "PBEsol": 0.08}]}, {"quantity": "the change that the defect makes in an atom's O 1s binding energy, in eV, with the defect in charge +2", "methods_and_checks": [{"for": ["0%: a vacancy of O (built at O189), 5.5 Å into the amorphous HfO₂ from interface 1: O218, 3.9 Å from the defect's centre, with bonds to three Hf", "0%: a vacancy of O (built at O189), 5.5 Å into the amorphous HfO₂ from interface 1: O219, 2.1 Å from the defect's centre, with bonds to three Hf"], "about": "XPS binding energies by ΔSCF in VASP 6.6.1, with plane waves to 420 eV and PAW potentials, in the screened hybrid HSE06, the meta-GGA r²SCAN and the GGA PBEsol, each self-consistent. A binding energy is the total energy with one core electron taken from one atom, less the ground state's, with the atoms held. The valence electrons relax about the hole. The hole is spherical and has no spin, and the other core electrons are frozen, so there are no multiplets, spin–orbit splittings, satellites or widths. The structures were relaxed beforehand in our DFT code's HSE06. The runs have the one k-point (¼, ¼, ¼). The electron leaves the cell, and the hole's periodic images are removed by this study's own solution of Komsa and Pasquarello's model, with the layers' calculated optical permittivities. That leaves a lone hole at its nearest interface, with the thick layer on each side going on for ever, and with any layer of under 8.5 Å between them as it is. No layer has free carriers. The defect has the lowest form that a search found near its site, from starts that were built by rule or proposed by learned potentials. It's named as it was built, and its bonds show what it became. Only a few of the added and near atoms have a hole. Most near ones were picked for a bond to an added atom or for the largest change of their potential in our DFT code, so they aren't typical. Each charge has the spin that a search for lower electronic states found in our DFT code, and keeps it with the hole. Of the charges that stayed at the defect, those given are up to three that HSE06 has lowest as the Fermi level crosses the gap of amorphous HfO₂, with the one at its top, and the neutral one of a bare O vacancy. None under −4 was tried, and those over +4 only for some impurities and added protons. The defect's own images are removed by that model too, with static permittivities, and its cell is lined up with the clean stack at the far atoms. Each binding energy is calculated as a difference from the same line in a gas, and put on an absolute scale by the measured O 1s at 539.9 eV in H₂O (as given in Huang, J. Chem. Theory Comput., 20, 7990, 2024). A shift uses no measured value. The valence edge of amorphous HfO₂ is its bulk's, at the layer's middle in the clean stack, in each functional's own bands, and a crystal's includes spin–orbit coupling. Its distance from this cell's last filled level is our DFT code's, with r²SCAN's for PBEsol. A measurement from the Fermi level is higher by that level's height over the edge. Against measurements, this study's HSE06 values (r²SCAN's at metals) were off on average by 0.32 eV (28.4%) in 55 shifts of atoms at interfaces or defects (with the right sign in 50 of the 51 of 0.3 eV or more), 0.33 eV (12.1%) in 16 shifts between layers (with the right sign in 16 of the 16 of 0.3 eV or more) and 0.42 eV (42% of a typical shift of 1 eV) in 38 lines counted from another element's or from a metal's Fermi level. Our marks are 25% with nine right signs in ten for each of the first two groups, and 0.5 eV for the third. By those, the first misses. Without GeO₂'s values, whose miss led us to change Ge's PAW file, the first group was 0.29 eV (26.6%) off, and the first misses. 49 more measured values have no calculated one. A measured peak's assignment to a bonding is itself often inferred, and some were measured on another shell, as Ga's and Ge's 3d. Of the shifts in the first two groups, O's 12 were 0.50 eV (32.1%) off. As a test of the frozen core, HSE06's shifts between gas molecules were set against all-electron ΔSCF in PySCF: O 1s was, on average over 15 shifts, 0.02 eV (1%) off. Each value is one atom's, in one small model, and atoms of one bonding differ by a few tenths of an eV in a glass. The core is frozen but for the hole."}, {"for": ["50%: a vacancy of O (built at O189), 5.6 Å into the amorphous Hf₀.₅Zr₀.₅O₂ from interface 1: O219, 2.1 Å from the defect's centre, with bonds to three Zr", "50%: a vacancy of O (built at O189), 5.6 Å into the amorphous Hf₀.₅Zr₀.₅O₂ from interface 1: O80, 4.9 Å from the defect's centre, with bonds to two Hf and two Zr"], "about": "XPS binding energies by ΔSCF in VASP 6.6.1, with plane waves to 420 eV and PAW potentials, in the screened hybrid HSE06, the meta-GGA r²SCAN and the GGA PBEsol, each self-consistent. A binding energy is the total energy with one core electron taken from one atom, less the ground state's, with the atoms held. The valence electrons relax about the hole. The hole is spherical and has no spin, and the other core electrons are frozen, so there are no multiplets, spin–orbit splittings, satellites or widths. The structures were relaxed beforehand in our DFT code's HSE06. The runs have the one k-point (¼, ¼, ¼). The electron leaves the cell, and the hole's periodic images are removed by this study's own solution of Komsa and Pasquarello's model, with the layers' calculated optical permittivities. That leaves a lone hole at its nearest interface, with the thick layer on each side going on for ever, and with any layer of under 8.5 Å between them as it is. No layer has free carriers. The defect has the lowest form that a search found near its site, from starts that were built by rule or proposed by learned potentials. It's named as it was built, and its bonds show what it became. Only a few of the added and near atoms have a hole. Most near ones were picked for a bond to an added atom or for the largest change of their potential in our DFT code, so they aren't typical. Each charge has the spin that a search for lower electronic states found in our DFT code, and keeps it with the hole. Of the charges that stayed at the defect, those given are up to three that HSE06 has lowest as the Fermi level crosses the gap of amorphous Hf₀.₅Zr₀.₅O₂, with the one at its top, and the neutral one of a bare O vacancy. None under −4 was tried, and those over +4 only for some impurities and added protons. The defect's own images are removed by that model too, with static permittivities, and its cell is lined up with the clean stack at the far atoms. Each binding energy is calculated as a difference from the same line in a gas, and put on an absolute scale by the measured O 1s at 539.9 eV in H₂O (as given in Huang, J. Chem. Theory Comput., 20, 7990, 2024). A shift uses no measured value. The valence edge of amorphous Hf₀.₅Zr₀.₅O₂ is its bulk's, at the layer's middle in the clean stack, in each functional's own bands, and a crystal's includes spin–orbit coupling. Its distance from this cell's last filled level is our DFT code's, with r²SCAN's for PBEsol. A measurement from the Fermi level is higher by that level's height over the edge. Against measurements, this study's HSE06 values (r²SCAN's at metals) were off on average by 0.32 eV (28.4%) in 55 shifts of atoms at interfaces or defects (with the right sign in 50 of the 51 of 0.3 eV or more), 0.33 eV (12.1%) in 16 shifts between layers (with the right sign in 16 of the 16 of 0.3 eV or more) and 0.42 eV (42% of a typical shift of 1 eV) in 38 lines counted from another element's or from a metal's Fermi level. Our marks are 25% with nine right signs in ten for each of the first two groups, and 0.5 eV for the third. By those, the first misses. Without GeO₂'s values, whose miss led us to change Ge's PAW file, the first group was 0.29 eV (26.6%) off, and the first misses. 49 more measured values have no calculated one. A measured peak's assignment to a bonding is itself often inferred, and some were measured on another shell, as Ga's and Ge's 3d. Of the shifts in the first two groups, O's 12 were 0.50 eV (32.1%) off. As a test of the frozen core, HSE06's shifts between gas molecules were set against all-electron ΔSCF in PySCF: O 1s was, on average over 15 shifts, 0.02 eV (1%) off. Each value is one atom's, in one small model, and atoms of one bonding differ by a few tenths of an eV in a glass. The core is frozen but for the hole."}], "members": [{"member": "0%: a vacancy of O (built at O189), 5.5 Å into the amorphous HfO₂ from interface 1: O218, 3.9 Å from the defect's centre, with bonds to three Hf", "HSE06": 0.69, "r²SCAN": 0.67, "PBEsol": 0.63}, {"member": "0%: a vacancy of O (built at O189), 5.5 Å into the amorphous HfO₂ from interface 1: O219, 2.1 Å from the defect's centre, with bonds to three Hf", "HSE06": 0.58, "r²SCAN": 0.54, "PBEsol": 0.46}, {"member": "50%: a vacancy of O (built at O189), 5.6 Å into the amorphous Hf₀.₅Zr₀.₅O₂ from interface 1: O219, 2.1 Å from the defect's centre, with bonds to three Zr", "note": "With the defect in charge +2, 12 bonds beyond the defect's own atoms have formed or broken, so the changes include a rearrangement of the stack.", "HSE06": 0.5}, {"member": "50%: a vacancy of O (built at O189), 5.6 Å into the amorphous Hf₀.₅Zr₀.₅O₂ from interface 1: O80, 4.9 Å from the defect's centre, with bonds to two Hf and two Zr", "note": "With the defect in charge +2, 12 bonds beyond the defect's own atoms have formed or broken, so the changes include a rearrangement of the stack."}]}]}